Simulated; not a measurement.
{"formula": "Fe2HBr8", "space_group": "C2/m", "property": "Bader charges", "method": {"name": "r²SCAN+U+rVV10 (U = 2.5 eV on Fe), with Bader's analysis of the density", "program": "our DFT code", "known_error": "In our tests on over 100 crystals, our DFT code's and VASP's mean charges of an element differed by 0.01 e in the median, and by about 0.3 e at most, in perchlorates, where our DFT code's match a calculation with all the electrons."}, "notes": ["A Bader charge is not an oxidation state: in a salt it's usually smaller, and in an alloy it also counts how the atoms share the space.", "Our own script averages the atoms' charges, and gives any maximum of the density on a bond between two like atoms of a non-metal or metalloid to those atoms.", "The remaining notes are on the crystal's structure and ground state.", "In our tests on five chlorides and bromides, the gap in r²SCAN with a U was up to 1.5 eV too narrow.", "r²SCAN+U+rVV10 can choose the wrong magnetic order, or give one to a crystal that really has none."], "values": {"mean_charges_e": {"Fe": 1.39, "H": 0.28, "Br": -0.38}, "mean_basin_volumes_Å3": {"Fe": 12.3, "H": 3.7, "Br": 37.4}}, "structure": {"cell": {"a": 12.403, "b": 7.879, "c": 6.793, "beta": 99.07}, "sites": [["Fe", "4i", 0.19, 0, 0.7973], ["H", "2a", 0, 0, 0], ["Br", "4i", 0.1307, 0, 0.1242], ["Br", "4i", 0.3766, 0, 0.8389], ["Br", "8j", 0.1202, 0.2474, 0.6429]], "relaxed_in": "r²SCAN+U+rVV10 (U = 2.5 eV on Fe)", "starting_structure": "a calculated one from the Alexandria database"}, "ground_state": {"method": "r²SCAN+U+rVV10", "program": "our DFT code", "energy_above_hull_meV_per_atom": 122, "magnetic_order": "antiferromagnetic"}, "run_times": {"this_property": ["Our DFT code, r²SCAN+U+rVV10 single point with Bader charges (22 atoms, 144 k-points, spin-polarised): 69 s on 16 vCPUs (Intel Xeon)."]}}